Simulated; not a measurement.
{"material": "perovskite CaTiO₃ with 1 Si for Ti in 8 formula units, stress-free", "wanted": "its permittivity, soft modes and gap, as a capacitor's dielectric", "series": ["perovskite ATiO₃ with 1 Si for Ti in 8 formula units, stress-free: A changes", "perovskite CaTiO₃ with 1 M for Ti in 8 formula units, stress-free: M changes"], "method": "Plane-wave PAW DFT in VASP 6.6.1 (a patched build, r10), at 0 K and without spin, in a neutral periodic cell, Ca₈Ti₇SiO₂₄. It has a cutoff of 600 eV, mostly the GW potentials, a correction for Pulay stress, and 8 k-points, moved a quarter of a step off Γ. The learned potential PET-MAD searched for distortions from 34 shaken starts, and PBEsol relaxed its lowest minimum. Each functional relaxed the atoms and the lattice itself, and went on downhill wherever a vibration at Γ was unstable, alone or with a strain, whose stiffness was taken from the learned potential. So only distortions with this cell's period were tried. Force constants are by central differences: along all 117 directions in PBEsol, and along the soft and polar ones (17 in r²SCAN+rVV10 and 19 in the LDA) in the others, with PBEsol's between the rest. Optical permittivities and Born charges are by perturbation theory, which VASP doesn't have for meta-GGAs. So each permittivity that is labelled r²SCAN+rVV10 has that functional's structure and forces, but PBEsol's optical part and Born charges on that structure. For fields of 1 MV/cm, the atoms are relaxed at fixed strain under the field's forces on their zero-field Born charges, with the symmetry that the field leaves. Gaps are on a finer mesh through Γ. A hybrid's is for the r²SCAN+rVV10 structure, as PBEsol's gap there plus the hybrid's change from it on a coarse mesh. The dielectric-dependent hybrid is PBE0 with its share of exact exchange set to 1 over PBEsol's mean optical permittivity there.", "definitions": "Permittivities are relative and at fixed strain, for one domain with classical ions at 0 K, and have no part from moving walls, hopping defects or carriers. a, b and c are the conventional axes of the ideal perovskite structure, as this cell deforms them. Where it shears them, values along a, b and c are along the three perpendicular directions that lie nearest to them. A mean is a third of the trace. A numerical range is for every force constant being 0.1 eV/Å² stiffer or softer, and a permittivity is given as over a value where a direction that carries a dipole is too flat to resolve. The permittivity between two fields is the change in electric displacement over the change in field, each applied to the relaxed cell. An axis's soft mode is the lowest transverse vibration that gives at least a tenth of the ions' permittivity along it, or else the one that gives most. Where several give about a tenth, a slight change in the forces can change which that is. A negative frequency is an imaginary one. A polar distortion is one that allows a polarisation which the ions on their ideal sites wouldn't, and may be only a dopant's off-centring. Shifts are from the nearest ideal sites, less the anions' mean shift. Their polarisation has no part from the electrons, and includes that of the atoms that move around a dopant or vacancy, which isn't ferroelectricity. Space groups hold within 0.012 Å, and coordinations are Hoppe's effective ones. A cell's framework is the bonds of the cations on Ti's sites, up to 1.3 times each one's mean length. The cell counts as its phase while it keeps most of the ideal framework's bonds, gains few others, and keeps roughly its shape, so it may be tilted, distorted, or rebuilt around a dopant.", "known_errors": ["Against measurements, where the first method is judged by marks that were set beforehand. In these checks alone, a cell with any polar distortion counts as having a 1/ε of 0, since none of the measured crystals is ferroelectric.", "1/ε of titanates and KTaO₃ at room temperature, in r²SCAN+rVV10, PBEsol and the LDA: 5 values are off by a mean 46%, 61% and 32%, or with signs −43%, −61% and −12% (mark 20%). That misses. Scored again afterwards, with each polar cell's own permittivity: 5 values are off by a mean 36%, 42% and 32%, or with signs −33%, −41% and −12%.", "1/ε of rutile, titanates and BaZrO₃ under 50 K, in r²SCAN+rVV10, PBEsol and the LDA: 6 values are off by a mean 32%, 49% and 31%, or with signs −27%, −49% and −2.7% (mark 20%). That misses.", "1/ε between undoped oxides or their axes, in r²SCAN+rVV10, PBEsol and the LDA: 20 changes are off by 23%, 24% and 26% of their mean size (mark 50%); the sign is right in 20, 20 and 20 of 20 (mark 80%). That passes. Scored again afterwards, with each polar cell's own permittivity: 20 changes are off by 24%, 26% and 26% of their mean size; the sign is right in 20, 19 and 20 of 20.", "1/ε with doping or alloying, in rutile, perovskites and MgO, where Al in rutile has only a sign, in r²SCAN+rVV10, PBEsol and the LDA: 7 changes are off by 132%, 122% and 136% of their mean size (mark 50%); the sign is right in 8, 5 and 7 of 10 (mark 80%). That misses. Scored again afterwards, with each polar cell's own permittivity: 7 changes are off by 62%, 72% and 63% of their mean size; the sign is right in 8, 6 and 7 of 10.", "Whether a crystal, alloy or strained film is ferroelectric when cold, in r²SCAN+rVV10, PBEsol and the LDA: it's right in 17, 15 and 17 of 19 (mark 80%). That passes.", "SrTiO₃'s permittivity between ±1 MV/cm at room temperature, from a fit that is probably extrapolated, and which of two directions in rutile a field lowers more, in r²SCAN+rVV10, PBEsol and the LDA: 1 value is off by 39%, 54% and 17%, or with signs 39%, 54% and 17% (mark 30%); the sign is right in 1, 1 and 1 of 1 (mark 100%). That misses.", "Undoped oxides' soft modes at room temperature, in r²SCAN+rVV10, PBEsol and the LDA: 11 values are off by a mean 17%, 27% and 15%, or with signs −14%, −27% and −9% (mark 15%). That misses.", "Undoped oxides' lattice constants at room temperature, in r²SCAN+rVV10, PBEsol and the LDA: 12 values are off by a mean 0.2%, 0.3% and 1.2%, or with signs −0.2%, −0.3% and −1.2% (mark 0.5%). That passes.", "Undoped oxides' optical permittivity, which for the first method is PBEsol's on its structure, in r²SCAN+rVV10, PBEsol and the LDA: 7 values are off by a mean 15%, 16% and 15%, or with signs 15%, 16% and 15% (mark 10%). That misses.", "Undoped oxides' gaps, mostly optical ones, in HSE06, the dielectric-dependent hybrid, r²SCAN+rVV10, PBEsol and the LDA: 18 values are off by a mean 8%, 6%, 29%, 42% and 40%, or with signs −2.6%, 3.0%, −29%, −42% and −40% (mark 10%); 11 changes are off by 38%, 20%, 38%, 48% and 43% of their mean size (mark 50%); the sign is right in 10, 11, 10, 9 and 10 of 11 (mark 80%). That passes.", "Undoped CaTiO₃'s permittivity in r²SCAN+rVV10 is about 290 to 590 along its axes, against a measured 170 at room temperature (quoted by Železný and others).", "A ferroelectric cell's permittivity is that of one frozen domain. So a dopant or strain that makes it more polar can lower it here, and yet raise it at room temperature, by bringing the Curie point nearer. No such permittivity has a check against measurements.", "A finer k-mesh moved a soft mode's force constant by up to 0.1 eV/Å² in rutile, anatase and SrTiO₃, which is about 3% of a permittivity of 100, and 30% of one of 1,000. Equivalent axes can differ by as much. Four cases were repeated whole on finer meshes, which moved their gaps by under 1%.", "In the first 63 repeats in Quantum ESPRESSO, with other potentials, PBEsol's 1/ε differed by a median 3%. Soft crystals differed more: KTaO₃'s permittivity was about 330 here and 2,500 there, and BaO's 109 and 75.", "A doped cell is one arrangement, and not an average over them. So the arrangement, and the cell's shape, can decide the sign of a change, and of a trend with the share.", "The learned potential slightly favours polar forms. Of the first 135 cells that were searched again from another seed, two ended lower, by 1 and 4 meV per formula unit. "], "doubts": ["Some of these results are doubtful; see the notes after them."], "static_permittivity_along_a_b_c": {"r²SCAN+rVV10": [206, 156, 171], "PBEsol": [298, 198, 232], "LDA": [117, 102, 110]}, "mean_static_permittivity": {"r²SCAN+rVV10": 178, "PBEsol": 242, "LDA": 109}, "principal_static_permittivities": {"r²SCAN+rVV10": [154, 171, 209], "PBEsol": [197, 232, 298], "LDA": [99.0, 111, 118]}, "optical_permittivity_along_a_b_c": {"PBEsol on the r²SCAN+rVV10 structure": [6.0, 6.01, 6.0], "PBEsol": [6.0, 6.0, 5.99], "LDA": [6.0, 6.01, 6.0]}, "along a (the most polarisable axis in PBEsol)": {"static_permittivity's_numerical_range": {"r²SCAN+rVV10": [186, 232], "PBEsol": [254, 364], "LDA": [111, 124]}, "permittivity_between_fields_of_±1_MV_per_cm": {"r²SCAN+rVV10": 129, "PBEsol": 139, "LDA": 99.1}, "polarisation_gained_in_each_field_uC_per_cm2": {"r²SCAN+rVV10": [11.32, 11.32], "PBEsol": [12.18, 12.18], "LDA": [8.69, 8.69]}, "energy_stored_in_each_field_J_per_cm3": {"r²SCAN+rVV10": [4.74, 4.74], "PBEsol": [4.8, 4.8], "LDA": [4.0, 4.0]}}, "soft_mode_along_a_b_c_per_cm": {"r²SCAN+rVV10": [77, 86, 86], "PBEsol": [61, 71, 71], "LDA": [95, 104, 116]}, "its_share_of_the_ions'_permittivity": {"r²SCAN+rVV10": [0.61, 0.25, 0.22], "PBEsol": [0.67, 0.18, 0.38], "LDA": [0.18, 0.19, 0.12]}, "the_cell's_lowest_and_highest_optical_vibration_per_cm": {"PBEsol": [61, 815]}, "gap_eV": {"r²SCAN+rVV10": 2.74, "PBEsol": 2.38, "LDA": 2.41, "HSE06": 3.9, "dielectric-dependent hybrid": 3.87}, "dielectric-dependent_hybrid's_share_of_exact_exchange": 0.167, "space_group": {"r²SCAN+rVV10": "P-1", "PBEsol": "P-1", "LDA": "P-1"}, "a_b_c_A": {"r²SCAN+rVV10": [3.785, 3.777, 3.782], "PBEsol": [3.782, 3.772, 3.779], "LDA": [3.747, 3.734, 3.743]}, "angles_deg": {"r²SCAN+rVV10": [90.0, 90.6, 90.0], "PBEsol": [90.0, 90.8, 90.0], "LDA": [90.0, 90.9, 90.0]}, "volume_per_formula_unit_A3": {"r²SCAN+rVV10": 54.05, "PBEsol": 53.9, "LDA": 52.37}, "mean_polar_shift_of_Ti_along_a_b_c_A": {"r²SCAN+rVV10": [0.0, 0.0, 0.0], "PBEsol": [0.0, 0.0, 0.0], "LDA": [0.0, 0.0, 0.0]}, "mean_angle_at_the_anions_that_join_octahedra_deg": {"r²SCAN+rVV10": 156.2, "PBEsol": 155.5, "LDA": 154.7}, "what_explains_them_in_r²SCAN+rVV10": {"by_element": {"Ca": {"mean_bond_A": 2.473, "shortest_bond_A": 2.315, "coordination": 8.0, "largest_shift_A": 0.23, "mean_PBEsol_born_charge_along_a_b_c_e": [2.47, 2.44, 2.47]}, "Ti": {"mean_bond_A": 1.946, "shortest_bond_A": 1.921, "coordination": 6.0, "largest_shift_A": 0.0, "mean_PBEsol_born_charge_along_a_b_c_e": [6.81, 6.85, 6.82]}, "Si": {"mean_bond_A": 1.825, "shortest_bond_A": 1.82, "coordination": 6.0, "largest_shift_A": 0.0, "mean_PBEsol_born_charge_along_a_b_c_e": [5.16, 5.12, 5.03]}, "O": {"largest_shift_A": 0.47, "mean_PBEsol_born_charge_along_a_b_c_e": [-3.02, -3.02, -3.02]}}, "framework's_bonds": {"ideal": 48, "lost": 0, "new": 0}, "valence_edge": {"over_the_mean_potential_at_the_oxygen_cores_eV": 122.04, "elements'_shares": {"O": 0.95}}, "conduction_edge": {"over_the_mean_potential_at_the_oxygen_cores_eV": 124.78, "elements'_shares": {"Ti": 0.94, "O": 0.05}}}, "changes": {"from": "perovskite CaTiO₃, stress-free", "1000 over the mean static permittivity": {"r²SCAN+rVV10": 3.6, "PBEsol": 3.9, "LDA": 3.9, "methods_agree_on_the_sign": "yes", "note": "In PBEsol this change is only an estimate, since a direction in the cell that it's compared with is too flat to resolve. With a force constant of 0.02 eV/Å² there, 1000 over that cell's permittivity is 0.2, but it could be from 0 to 0.9."}, "the permittivity between fields of ±1 MV/cm along the most polarisable axis": {"r²SCAN+rVV10": -62.0, "PBEsol": -69.0, "LDA": -49.9, "methods_agree_on_the_sign": "yes"}, "the gap, in eV": {"r²SCAN+rVV10": -0.1, "PBEsol": -0.05, "LDA": -0.01, "HSE06": -0.07, "dielectric-dependent hybrid": 0.01, "methods_agree_on_the_sign": "too close to tell"}}, "r²SCAN+rVV10_structure": {"cell_A": [[7.569, 0.0, -0.04], [0.0, 7.553, 0.002], [-0.04, 0.002, 7.563]], "fractional_positions": {"Ca": "0.0234 0.0051 0.9806; 0.0205 0.0032 0.4819; 0.9795 0.4983 0.0113; 0.9934 0.4960 0.5242; 0.5066 0.0040 0.9758; 0.5205 0.0017 0.4887; 0.4795 0.4968 0.0181; 0.4766 0.4949 0.5194", "Ti": "0.2500 0.2500 0.2500; 0.2500 0.7500 0.2500; 0.2500 0.7500 0.7500; 0.7500 0.2500 0.2500; 0.7500 0.2500 0.7500; 0.7500 0.7500 0.2500; 0.7500 0.7500 0.7500", "Si": "0.2500 0.2500 0.7500", "O": "0.2818 0.2211 0.9877; 0.0007 0.2054 0.2174; 0.2862 0.0009 0.2870; 0.2182 0.2789 0.5123; 0.0121 0.2791 0.7815; 0.2178 0.0123 0.7273; 0.2952 0.7798 0.9993; 0.0002 0.7942 0.2063; 0.2138 0.4991 0.2130; 0.2048 0.7202 0.5007; 0.0012 0.7207 0.7936; 0.2822 0.4877 0.7727; 0.7186 0.2955 0.9989; 0.4993 0.2946 0.2826; 0.6972 0.0005 0.2171; 0.7814 0.2045 0.5011; 0.4879 0.2209 0.7185; 0.7698 0.0009 0.8006; 0.7084 0.7047 0.9993; 0.4998 0.7058 0.2937; 0.8028 0.4995 0.2829; 0.7916 0.7953 0.5007; 0.4988 0.7793 0.7064; 0.7302 0.4991 0.6994"}}, "notes_on_the_results": {"doubts": ["The functionals differ more than twofold on the static permittivity along a (the most polarisable axis in PBEsol)."]}, "run_times": ["a search with the learned potential PET-MAD (40 atoms): 150 s on 16 vCPUs (AMD EPYC).", "PBEsol relaxation in VASP, 2 runs (40 atoms): 227 to 257 s each on 32 vCPUs (AMD EPYC).", "PBEsol forces on displaced atoms in VASP, 8 runs (40 atoms): 1,352 to 3,478 s each on 32 vCPUs (AMD EPYC).", "r²SCAN+rVV10 relaxation in VASP (40 atoms): 529 s on 32 vCPUs (AMD EPYC).", "PBEsol permittivity and Born charges by perturbation theory in VASP, 2 runs (40 atoms): 1,249 to 1,697 s each on 32 vCPUs (AMD EPYC, Intel Xeon).", "r²SCAN+rVV10 forces on displaced atoms in VASP, 5 runs (40 atoms): 680 to 1,316 s each on 32 vCPUs (AMD EPYC).", "r²SCAN+rVV10 relaxation under constant forces in VASP, 2 runs (40 atoms): 1,064 to 1,241 s each on 32 vCPUs (AMD EPYC).", "r²SCAN+rVV10 levels on a fine mesh in VASP (40 atoms): 918 s on 32 vCPUs (AMD EPYC).", "PBEsol relaxation under constant forces in VASP (40 atoms): 760 s on 32 vCPUs (AMD EPYC).", "PBEsol levels on a fine mesh in VASP, 2 runs (40 atoms): 404 to 570 s each on 32 vCPUs (AMD EPYC, Intel Xeon).", "LDA relaxation in VASP (40 atoms): 221 s on 32 vCPUs (Intel Xeon).", "LDA forces on displaced atoms in VASP, 4 runs (40 atoms): 149 to 1,208 s each on 32 vCPUs (AMD EPYC, Intel Xeon).", "LDA permittivity and Born charges by perturbation theory in VASP (40 atoms): 1,211 s on 32 vCPUs (Intel Xeon).", "LDA relaxation under constant forces in VASP (40 atoms): 477 s on 32 vCPUs (AMD EPYC).", "LDA levels on a fine mesh in VASP (40 atoms): 536 s on 32 vCPUs (AMD EPYC).", "HSE06 single point in VASP (40 atoms): 806 s on 32 vCPUs (AMD EPYC).", "dielectric-dependent hybrid single point in VASP (40 atoms): 652 s on 32 vCPUs (AMD EPYC)."]}